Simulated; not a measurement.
{"material": "PtIn₂ on diamond(111)", "family": "contacts to diamond", "design": {"semiconductor": "diamond", "face": "(111)", "contact": "PtIn2", "termination": null}, "name": "PtIn₂ on diamond(111)", "semiconductor": "diamond", "semiconductor_face": "(111)", "contact": "PtIn2", "contact_structure": "relaxed from COD 9009697", "contact_space_group": "Fm-3m", "spin": "none, so any magnetic order is left out", "terminating_element": null, "segregated_element": null, "method": "Periodic cells of alternating semiconductor and contact, each with two interfaces and its own orientation of the contact, which takes the strain. The learned potential PET-MAD chose each cell's endings and arrangement. Our DFT code then relaxed all but the semiconductor's middle in r²SCAN (PAW, 480 eV). A barrier joins r²SCAN's Fermi level to the bulk's HSE06 band edges through the electrostatic potential in that middle, with spin–orbit coupling in the valence edge. It and the interface energy are means of the cell's two interfaces. The interface energy is against the bulk semiconductor and the strained contact, whose strain energy is the learned potential's, at the chemical potentials given, which are in the middle of any range that is left free, and against the pure element for any added atoms. That with no reservoir has each cell at the potentials that favour it least, of those that the two crystals allow. A relaxation has settled once its forces are under 0.12 eV/Å and the next step promises under 0.03 eV, or once they are under 0.35 eV/Å and two steps have gained under 0.03 eV.", "check_against_measurements": {"summary": "This method failed its comparison with measurements on such contacts. Against published hole barriers of 38 contacts on bare or terminated diamond, it was 0.62 eV off (root mean square), and 0.31 eV too high on average. The difference between two contacts or terminations was 0.66 eV off, which ties with the 0.67 eV of predicting none. Compounds and interface energies are unchecked. That comparison came before terminated faces were made to keep their order, and a rerun of most of those cases was no better. The calculated gap is 5.30 eV, against a measured 5.47 (as quoted by Baumann and Nemanich, Journal of Applied Physics 83, 2072, 1998). So these values are this method's, and aren't known to be a real contact's.", "properties": {}}, "notes": ["with one cell, the barrier is that of the arrangement found, and another search could give a different one", "every interface is clean and at 0 K; the search lets the outer 3 to 4 Å of each crystal mix, which for a reactive metal can take up most or all of the contact, as that may be only 11 Å thick", "the search is short and can miss the lowest arrangement, and the barriers have no image lowering or band bending", "the k-mesh is shifted to leave out the zone's centre, so states at a band's very edge aren't sampled; a negative barrier means that the Fermi level lies in the band, and its size is rough", "VASP supplied the band edges' small steps from the k-mesh to the true extrema, and the spin–orbit shift"], "electron_barrier_eV": 4.42, "hole_barrier_eV": 0.88, "hse06_band_gap_eV": 5.3, "interface_energy_J_per_m2": 4.39, "interface_energy_with_no_reservoir_J_per_m2": 4.83, "values_are": "means over the cells", "cells_without_a_result": 0, "barrier_standard_error_eV": 0.14, "barrier_standard_error_is": "from the 0.14 eV by which such a contact's cells usually scatter", "chemical_potentials_against_the_elements_eV": {"C": 0.0, "Pt": -0.91, "In": -0.46}, "cells": [{"contact_face": "(111)", "contact_strains_percent": [-3.7, -3.7], "area_angstrom2": 32.9, "formula": "C108In16Pt6", "electron_barrier_eV": 4.42, "hole_barrier_eV": 0.88, "interface_energy_J_per_m2": 4.39, "k_mesh": [6, 4, 1], "largest_force_eV_per_angstrom": 0.27, "relaxation_settled": true, "thickest_mixed_layer_angstrom": 0.0, "contact_atoms": 22, "contact_atoms_over_3.6_angstrom_from_the_semiconductors": 18, "structure_from_the_learned_potential": {"lattice_angstrom": [[0.0, 4.361, 0.0], [-7.553, 0.0, 0.0], [0.007, -1.455, 34.116]], "species": ["Pt", "Pt", "In", "In", "In", "In", "C", "C", "C", "C", "C", "C", "C", "C", "C", "C", "C", "C", "C", "C", "C", "C", "C", "C", "C", "C", "C", "C", "C", "C", "C", "C", "C", "C", "C", "C", "C", "C", "C", "C", "C", "C", "C", "C", "C", "C", "C", "C", "C", "C", "C", "C", "C", "C", "C", "C", "C", "C", "C", "C", "C", "C", "C", "C", "C", "C", "C", "C", "C", "C", "C", "C", "C", "C", "C", "C", "C", "C", "C", "C", "C", "C", "C", "C", "C", "C", "C", "C", "C", "C", "C", "C", "C", "C", "C", "C", "C", "C", "C", "C", "C", "C", "C", "C", "C", "C", "C", "C", "C", "C", "C", "C", "C", "C", "In", "In", "In", "In", "Pt", "Pt", "In", "In", "In", "In", "Pt", "Pt", "In", "In", "In", "In"], "cartesian_positions_angstrom": [[-1.27, 3.627, -13.121], [-5.046, 1.447, -13.122], [-3.788, 3.629, -12.276], [-0.011, 1.448, -12.275], [-1.268, 3.628, -10.377], [-5.043, 1.45, -10.379], [-5.04, 2.877, -8.468], [-0.025, 2.913, -8.47], [-2.504, 2.915, -8.466], [-3.8, 0.734, -8.475], [-1.262, 0.697, -8.47], [-6.275, 0.734, -8.47], [-6.299, 3.629, -8.075], [-2.522, 1.446, -8.077], [-3.783, 3.632, -8.072], [-0.002, 1.447, -8.078], [-1.263, 3.629, -7.934], [-5.035, 1.448, -7.933], [-6.294, 3.629, -6.424], [-3.782, 3.633, -6.423], [-2.521, 1.451, -6.426], [-0.001, 1.454, -6.431], [-1.262, 3.632, -6.394], [-5.038, 1.452, -6.393], [-5.039, 4.354, -5.911], [-3.773, 2.181, -5.914], [-6.302, 2.18, -5.914], [-2.526, 0.0, -5.915], [-1.261, 2.17, -5.918], [0.006, 4.364, -5.92], [-5.037, 4.357, -4.363], [-2.526, 0.004, -4.364], [-3.776, 2.182, -4.364], [-6.293, 2.177, -4.364], [-1.259, 2.175, -4.365], [-7.549, -0.0, -4.368], [-3.781, 0.728, -3.85], [-5.036, 2.908, -3.851], [-1.259, 0.722, -3.854], [-2.519, 2.909, -3.853], [-6.294, 0.722, -3.85], [-7.55, 2.905, -3.853], [-3.777, 0.727, -2.313], [-5.036, 2.907, -2.313], [-1.259, 0.727, -2.313], [-2.518, 2.907, -2.313], [-6.294, 0.727, -2.313], [-7.553, 2.907, -2.313], [-2.518, 1.454, -1.799], [-3.777, 3.634, -1.799], [0.0, 1.454, -1.799], [-1.259, 3.634, -1.799], [-5.036, 1.454, -1.799], [-6.294, 3.634, -1.799], [-2.518, 1.454, -0.257], [-3.777, 3.634, -0.257], [0.0, 1.454, -0.257], [-1.259, 3.634, -0.257], [-5.036, 1.454, -0.257], [-6.294, 3.634, -0.257], [-1.259, 2.18, 0.257], [-2.518, 4.361, 0.257], [-6.294, 2.18, 0.257], [0.0, 4.361, 0.257], [-3.777, 2.18, 0.257], [-5.036, 4.361, 0.257], [-1.259, 2.18, 1.799], [-2.518, 4.361, 1.799], [-6.294, 2.18, 1.799], [0.0, 4.361, 1.799], [-3.777, 2.18, 1.799], [-5.036, 4.361, 1.799], [0.0, 2.907, 2.313], [-1.259, 0.727, 2.313], [-5.036, 2.907, 2.313], [-6.294, 0.727, 2.313], [-2.518, 2.907, 2.313], [-3.777, 0.727, 2.313], [0.003, 2.914, 3.859], [-1.26, 0.727, 3.85], [-5.036, 2.911, 3.853], [-6.291, 0.727, 3.848], [-2.518, 2.91, 3.852], [-3.777, 0.729, 3.848], [-2.516, 1.452, 4.362], [-3.777, 3.642, 4.361], [-6.287, 3.639, 4.367], [-5.037, 1.454, 4.366], [-1.264, 3.635, 4.362], [0.002, 1.456, 4.364], [-2.516, 1.454, 5.913], [-3.78, 3.645, 5.91], [-6.292, 3.634, 5.911], [-5.033, 1.454, 5.916], [-1.261, 3.636, 5.91], [-7.549, 1.463, 5.915], [-3.776, 2.189, 6.394], [0.001, 4.364, 6.39], [-2.518, 4.361, 6.426], [-5.04, 4.362, 6.432], [-1.257, 2.186, 6.42], [-6.289, 2.184, 6.423], [-3.776, 2.192, 7.927], [-7.55, 0.006, 7.921], [-1.264, 2.182, 8.065], [-5.036, 0.006, 8.075], [-2.519, 0.002, 8.069], [-6.295, 2.183, 8.065], [-3.776, 0.761, 8.461], [-7.557, 2.937, 8.457], [-2.54, 2.899, 8.475], [-5.015, 2.899, 8.468], [-1.234, 0.715, 8.46], [-6.318, 0.716, 8.47], [-3.776, 2.176, 10.372], [-7.552, 4.354, 10.369], [-5.034, -0.011, 12.281], [-1.258, 2.169, 12.28], [-3.775, 2.17, 13.12], [-7.552, -0.011, 13.118], [-2.517, -0.01, 14.262], [-6.294, 2.171, 14.262], [-7.552, -0.01, 15.991], [-3.776, 2.171, 15.991], [-6.295, 2.17, 17.057], [-2.518, -0.011, 17.057], [-1.261, 2.171, 18.118], [-5.037, -0.009, 18.118], [-6.296, 2.172, 19.849], [-2.519, -0.008, 19.849]]}, "structure_relaxed_in_r2scan": {"lattice_angstrom": [[0.0, 4.361, 0.0], [-7.553, 0.0, 0.0], [-0.047, -1.429, 34.088]], "species": ["Pt", "Pt", "In", "In", "In", "In", "C", "C", "C", "C", "C", "C", "C", "C", "C", "C", "C", "C", "C", "C", "C", "C", "C", "C", "C", "C", "C", "C", "C", "C", "C", "C", "C", "C", "C", "C", "C", "C", "C", "C", "C", "C", "C", "C", "C", "C", "C", "C", "C", "C", "C", "C", "C", "C", "C", "C", "C", "C", "C", "C", "C", "C", "C", "C", "C", "C", "C", "C", "C", "C", "C", "C", "C", "C", "C", "C", "C", "C", "C", "C", "C", "C", "C", "C", "C", "C", "C", "C", "C", "C", "C", "C", "C", "C", "C", "C", "C", "C", "C", "C", "C", "C", "C", "C", "C", "C", "C", "C", "C", "C", "C", "C", "C", "C", "In", "In", "In", "In", "Pt", "Pt", "In", "In", "In", "In", "Pt", "Pt", "In", "In", "In", "In"], "cartesian_positions_angstrom": [[-1.262, 3.634, -13.185], [-5.039, 1.454, -13.186], [-3.781, 3.633, -12.094], [-0.004, 1.453, -12.094], [-1.275, 3.639, -10.334], [-5.052, 1.46, -10.335], [-5.034, 2.891, -8.452], [-0.02, 2.924, -8.448], [-2.497, 2.924, -8.456], [-3.798, 0.745, -8.449], [-1.259, 0.71, -8.452], [-6.273, 0.742, -8.457], [-6.293, 3.638, -8.06], [-2.518, 1.459, -8.06], [-3.775, 3.64, -8.076], [0.002, 1.458, -8.081], [-1.259, 3.64, -7.913], [-5.038, 1.46, -7.914], [-6.295, 3.633, -6.427], [-3.776, 3.63, -6.426], [-2.517, 1.452, -6.428], [0.002, 1.457, -6.431], [-1.257, 3.634, -6.388], [-5.039, 1.453, -6.389], [-5.035, 4.356, -5.918], [-3.774, 2.177, -5.916], [-6.298, 2.183, -5.91], [-2.521, 0.001, -5.916], [-1.258, 2.176, -5.918], [0.005, 4.366, -5.918], [-5.032, 4.352, -4.367], [-2.523, -0.001, -4.365], [-3.772, 2.184, -4.365], [-6.3, 2.177, -4.359], [-1.258, 2.174, -4.367], [-7.55, 0.002, -4.367], [-3.777, 0.728, -3.856], [-5.036, 2.904, -3.855], [-1.259, 0.725, -3.856], [-2.515, 2.905, -3.854], [-6.291, 0.719, -3.855], [-7.555, 2.907, -3.856], [-3.777, 0.727, -2.313], [-5.036, 2.907, -2.313], [-1.259, 0.727, -2.313], [-2.518, 2.907, -2.313], [-6.294, 0.727, -2.313], [-7.553, 2.907, -2.313], [-2.518, 1.454, -1.799], [-3.777, 3.634, -1.799], [0.0, 1.454, -1.799], [-1.259, 3.634, -1.799], [-5.036, 1.454, -1.799], [-6.294, 3.634, -1.799], [-2.518, 1.454, -0.257], [-3.777, 3.634, -0.257], [0.0, 1.454, -0.257], [-1.259, 3.634, -0.257], [-5.036, 1.454, -0.257], [-6.294, 3.634, -0.257], [-1.259, 2.18, 0.257], [-2.518, 4.361, 0.257], [-6.294, 2.18, 0.257], [0.0, 4.361, 0.257], [-3.777, 2.18, 0.257], [-5.036, 4.361, 0.257], [-1.259, 2.18, 1.799], [-2.518, 4.361, 1.799], [-6.294, 2.18, 1.799], [0.0, 4.361, 1.799], [-3.777, 2.18, 1.799], [-5.036, 4.361, 1.799], [0.0, 2.907, 2.313], [-1.259, 0.727, 2.313], [-5.036, 2.907, 2.313], [-6.294, 0.727, 2.313], [-2.518, 2.907, 2.313], [-3.777, 0.727, 2.313], [-0.003, 2.911, 3.855], [-1.261, 0.725, 3.856], [-5.039, 2.907, 3.856], [-6.298, 0.73, 3.855], [-2.519, 2.908, 3.856], [-3.777, 0.729, 3.856], [-2.514, 1.453, 4.367], [-3.779, 3.639, 4.363], [-6.294, 3.636, 4.364], [-5.04, 1.452, 4.366], [-1.265, 3.631, 4.371], [-0.004, 1.461, 4.364], [-2.516, 1.445, 5.919], [-3.778, 3.637, 5.914], [-6.292, 3.627, 5.916], [-5.043, 1.447, 5.918], [-1.264, 3.633, 5.921], [-7.56, 1.456, 5.914], [-3.779, 2.179, 6.387], [0.001, 4.361, 6.39], [-2.522, 4.356, 6.434], [-5.037, 4.356, 6.429], [-1.264, 2.18, 6.429], [-6.3, 2.175, 6.426], [-3.777, 2.172, 7.913], [-7.553, -0.001, 7.916], [-1.26, 2.177, 8.078], [-5.036, -0.006, 8.078], [-2.522, -0.008, 8.065], [-6.295, 2.182, 8.059], [-3.779, 0.743, 8.457], [-7.555, 2.928, 8.451], [-2.54, 2.888, 8.458], [-5.014, 2.891, 8.45], [-1.244, 0.711, 8.449], [-6.312, 0.716, 8.454], [-3.759, 2.174, 10.337], [-7.534, 4.357, 10.334], [-5.027, -0.002, 12.094], [-1.251, 2.178, 12.094], [-3.769, 2.176, 13.185], [-7.546, -0.004, 13.184], [-2.517, -0.002, 14.231], [-6.294, 2.178, 14.231], [-7.576, 0.01, 16.014], [-3.799, 2.191, 16.014], [-6.316, 2.191, 17.044], [-2.539, 0.011, 17.044], [-1.279, 2.192, 18.073], [-5.055, 0.011, 18.073], [-6.338, 2.204, 19.856], [-2.561, 0.024, 19.857]]}}], "notes_on_the_results": {"notes": ["the search could add or remove atoms at the chemical potentials given, as if from a reservoir, and the interface energy includes what that gained; had the two crystals been their only source, with pure elements left over, the same cells would give 4.83 J/m², or less if those elements reacted in turn"]}, "run_times": ["structure search with the learned potential PET-MAD (130 atoms): 569 s on 16 vCPUs (AMD EPYC).", "r²SCAN relaxation in our DFT code (130 atoms): 357 s on 16 vCPUs (Intel Xeon).", "r²SCAN single point in our DFT code (130 atoms): 296 s on 16 vCPUs (Intel Xeon)."]}